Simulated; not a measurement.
{"formula": "Ra2SrSe3", "space_group": "P-3m1", "property": "point defect", "of": {"defect": "K on Ra's site"}, "method": {"name": "HSE06 supercell at one k-point, with the atoms held where r²SCAN+rVV10 left them after a search in PBEsol, and corrected for its size", "program": "VASP 6.6.1, with our DFT code for the band gap and the permittivities, and pydefect 0.10.1 for the correction", "known_error": "Only two deep acceptors' levels were checked, which were 0.06 and 0.13 eV deeper than measured; it binds localised holes less deeply than our study in r²SCAN, by up to 2 eV in the widest gaps."}, "notes": ["Charges from +1 to −1 were calculated, in a supercell of 54 atoms whose images lie 14.0 Å apart. There, at one mean-value k-point, away from Γ, VASP relaxed ten defect structures with PBEsol, and then, with r²SCAN+rVV10, the best at each charge that the defect held. A relaxation stops, often at its first step in the second functional, once it is predicted to gain under 4 meV more in the first or 8 meV in the second, and that gain is counted. One that runs out of steps may have up to 50 meV left. The size correction (after Kumagai and Oba) uses a static permittivity of 11.4 to 11.6 by axis.", "This K has no valence electron left to give once the defect's charge is −1, so at +1 the further holes are on the host's atoms. Only the nearest neighbours are listed, so longer bonds may be left out.", "The remaining notes are on the crystal's structure and ground state.", "Nearly all the compounds of Ra from which the hull is built are copies of like elements' compounds, so a missing competing phase is likelier than usual.", "The gap in r²SCAN+rVV10 is typically 20 to 30% too narrow, by our tests.", "With spin–orbit coupling a gap in r²SCAN+rVV10 is usually too narrow, so it needn't be nearer the real one than the gap without."], "caution": "Some of these results are doubtful; see the notes after them.", "structure": {"cell": {"a": 4.67, "c": 11.512}, "sites": [["Ra", "2d", "1/3", "2/3", 0.3243], ["Sr", "1a", 0, 0, 0], ["Se", "1b", 0, 0, 0.5], ["Se", "2d", "1/3", "2/3", 0.8514]], "relaxed_in": "r²SCAN+rVV10", "starting_structure": "a guess, made by putting other elements into another crystal's structure, with its cell estimated from like compounds, by learned potentials and a fit to DFT's volumes"}, "values": {"host_band_gap_eV": 2.96, "stable_charges": null, "transition_levels": [{"charges": "+1/-1", "above_valence_band_eV": null, "below_conduction_band_eV": null}]}, "ground_state": {"method": "r²SCAN+rVV10", "program": "our DFT code", "energy_above_hull_meV_per_atom": 22, "magnetic_order": "none"}, "notes_on_the_results": {"notes": ["VASP then ran HSE06 on three of the defect's structures and on the perfect cell, with the atoms held. Those are the states that were stable in r²SCAN or might become so, and the hybrid hasn't tested any other charge. The valence-band top is the perfect cell's highest level, moved by r²SCAN's step from its k-point to the true top, and the gap of 3.0 eV is HSE06's by our DFT code. These values leave out spin–orbit coupling, which narrows the ground state's gap by 0.14 eV.", "As the Fermi level rises through the gap, the defect's charge seems to go from +1 to −1. (+1/−1) isn't settled: at a charge of 0, the study in r²SCAN, with self-interaction taken out, traps its hole, and the hybrid binds it less than that study does, and by under 0.6 eV if at all, on a structure from that study. Whatever that state's energy, the charges +1 and −1 cross 0.20 eV above the valence-band top and 2.76 eV below the conduction-band bottom, so the acceptor level is at least that deep. The charge of +1 may not be stable at all, since the state at a charge of 0 may lie lower.", "Counting from the valence-band top, the study from r²SCAN+rVV10's energies, in the same gap, has (0/−1) at 0.49 eV. That study's energy at a charge of 0 isn't plain r²SCAN's, whose self-interaction tends to spread a carrier. The trapped hole's energy is taken from its orbital, as calculated in the same structure without that carrier.", "At a charge of −1, it has 6 Se at 3.41 Å, where Ra had 6 Se at 3.37 Å. At a charge of +1, it has 6 Se at 3.12 to 3.52 Å, where Ra had 6 Se at 3.37 Å, and lies 0.6 Å off the site, and 2 Se atoms have moved 1.1 Å towards the defect's site, and two Se have formed a bond of 2.44 Å.", "With self-interaction taken out, the study in r²SCAN traps a hole 0.49 eV from the valence-band top, at a charge of 0. Methods can differ by half an eV or more on such a carrier, even on one structure.", "These further numbers aren't settled. A state at a charge of 0 isn't counted, since a carrier is bound less than in r²SCAN with its self-interaction taken out. If it is counted, then by HSE06's own states, at +1, 0 and −1, the metastable (0/−1) lies 0.10 eV above the valence-band top. The energy of so spread a hole depends on the cell. At its one k-point, the perfect crystal's highest filled level lies 0.11 eV below the valence-band top, and the hole gains up to 0.07 eV by exchange with itself.", "No starting structure put a second hole into the first one's distortion, so a state with two may lie lower than any here, which would deepen its level or add one.", "HSE06 often makes so wide a gap too narrow, by a few tenths of an eV or, in the widest, by over 2 eV, so levels may lie further from one edge or both than is given, and one just inside the true gap may be missed."]}, "run_times": {"this_property": ["Our DFT code, r²SCAN single point, 2 runs (6 atoms): 9 s (50 k-points) and 15 s (243 k-points) on 4 vCPUs (Intel Xeon).", "Our DFT code, r²SCAN single point with band energies, 3 runs (6 atoms): from 8 s (72 k-points, bands at 4 k-points) to 17 s (50 k-points, bands at 52 k-points) on 4 vCPUs (Intel Xeon), summing to 38 s.", "Our DFT code, HSE06 single point with band energies (6 atoms, 50 k-points, bands at 1 k-point): 1.7 min on 16 vCPUs (Intel Xeon).", "Our DFT code, r²SCAN DFPT Γ-point phonons, permittivity and Born charges with their ground state (6 atoms, 72 k-points, 72-point k-mesh for the field's response in a reduced basis, 400-point k-mesh for the sum of the electric susceptibility): 3.1 min on 16 vCPUs (Intel Xeon).", "pydefect, finite-size charge corrections, 14 runs: 2 to 3 s each on 4 vCPUs (AMD EPYC), summing to 36 s.", "Its runs, timed or not, include those on the perfect crystal, and the semilocal search for the defect's structures."]}}